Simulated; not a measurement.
{"formula": "Cu2GaAlS4", "space_group": "I-4", "property": "Seebeck coefficient against doping and temperature", "of": {"carriers": "electrons"}, "method": {"name": "Boltzmann equation at a constant relaxation time, on HSE06's bands with spin–orbit coupling, as our own script fitted them to its levels and r²SCAN's", "program": "The DFT code and BoltzTraP2 26.3.1"}, "notes": ["BoltzTraP2 interpolated the bands from 225 k-points that symmetry leaves distinct, and misses further points near the edges by about 2 meV.", "Each mass is that of one parabolic band with as many electrons and the same conductivity or Seebeck coefficient.", "The values without an axis are for grains of all orientations side by side.", "While one sign of carrier conducts, the coefficient depends on how the relaxation time changes with energy, and not on its length. The second set of values has scattering in proportion to the density of states, which in doped crystals missed measurements by more, nearly always falling short, and sometimes had the wrong sign.", "Doping only moves the Fermi level in the static crystal's bands, which is crude at 10²¹ per cm³. Phonon drag and polarons are left out, and whether the crystal can be so doped or so heated isn't calculated.", "The remaining notes are on the crystal's structure and ground state.", "r²SCAN puts Cu's and Ag's filled d levels too high, so such a compound's gap is typically 0.6 to 1.1 eV too narrow, and can close."], "caution": "Some of these results are doubtful; see the notes after them.", "values": {"net_doping_per_cm3": [1e+18, 1e+19, 1e+20, 1e+21], "seebeck_coefficient_microvolt_per_K": {"300 K": [-307, -131, -35, null], "600 K": [-398, -209, -73, null], "900 K": [-459, -267, -119, null]}, "seebeck_coefficient_with_scattering_by_density_of_states_microvolt_per_K": {"300 K": [-256, -91, -12, null], "600 K": [-343, -157, -26, null], "900 K": [-394, -202, -43, null]}, "seebeck_coefficient_by_axis_microvolt_per_K": {"a": {"300 K": [-307, -131, -36, null], "600 K": [-399, -210, -75, null], "900 K": [-461, -269, -123, null]}, "c": {"300 K": [-306, -130, -34, null], "600 K": [-397, -207, -69, null], "900 K": [-455, -262, -110, null]}}, "conductivity_over_relaxation_time_1e18_per_ohm_m_s": {"300 K": [0.12, 1.1, 8.9, null], "600 K": [0.11, 1.1, 8.6, null], "900 K": [0.099, 0.96, 8.0, null]}, "conductivity_over_relaxation_time_by_axis_1e18_per_ohm_m_s": {"a": {"300 K": [0.12, 1.1, 9.1, null], "600 K": [0.11, 1.1, 8.8, null], "900 K": [0.1, 0.98, 8.2, null]}, "c": {"300 K": [0.11, 1.1, 8.5, null], "600 K": [0.11, 1.0, 8.1, null], "900 K": [0.095, 0.93, 7.5, null]}}, "fermi_level_above_the_conduction_band_bottom_eV": {"300 K": [-0.02, 0.06, 0.29, null], "600 K": [-0.11, 0.03, 0.28, null], "900 K": [-0.22, -0.03, 0.25, null]}, "conductivity_mass_in_electron_masses": {"300 K": [0.24, 0.25, 0.32, null], "600 K": [0.26, 0.27, 0.33, null], "900 K": [0.29, 0.29, 0.35, null]}, "seebeck_mass_in_electron_masses": {"300 K": [0.23, 0.23, 0.25, null], "600 K": [0.24, 0.24, 0.27, null], "900 K": [0.26, 0.26, 0.32, null]}, "highest_power_factor_over_relaxation_time_1e10_W_per_m_K2_s": {"300 K": 1.9, "600 K": 9.0, "900 K": 24}, "doping_at_that_power_factor_per_cm3": {"300 K": 1e+19, "600 K": 3e+20, "900 K": 4e+20}, "seebeck_coefficient_at_that_power_factor_microvolt_per_K": {"300 K": -134, "600 K": -66, "900 K": -100}, "with_a_coefficient_of_at_least_100_microvolt_per_K": {"highest_power_factor_over_relaxation_time_1e10_W_per_m_K2_s": {"600 K": 5.2}, "doping_at_that_power_factor_per_cm3": {"600 K": 3e+19}, "seebeck_coefficient_at_that_power_factor_microvolt_per_K": {"600 K": -136}}, "gap_of_these_bands_eV": 2.6}, "structure": {"cell": {"a": 5.308, "c": 10.49}, "sites": [["Cu", "2a", 0, 0, 0], ["Cu", "2c", 0, 0.5, 0.25], ["Ga", "2b", 0, 0, 0.5], ["Al", "2d", 0, 0.5, 0.75], ["S", "8g", 0.2466, 0.2521, 0.626]], "relaxed_in": "r²SCAN", "starting_structure": "a calculated one from the Materials Project"}, "ground_state": {"method": "r²SCAN", "program": "dft", "energy_above_hull_meV_per_atom": 1, "magnetic_order": "none"}, "notes_on_the_results": {"notes": ["The bands are r²SCAN's, corrected by a fit to HSE06's own levels at 53 k-points. Near the edges the fit misses a point that is left out of it by about 3 meV, on average.", "The bands have a gap of 2.60 eV, against a gap of 1.70 eV in r²SCAN with spin–orbit coupling.", "Within 0.3 eV of their bottom, the conduction bands have minima at Γ (one valley).", "A null Seebeck coefficient at one doping is where the Fermi level would lie over 0.5 eV beyond the gap, which wasn't calculated.", "The highest power factor is sought among the dopings of 10¹⁷ to 10²¹ per cm³ that give the coefficient the carriers' own sign, and leave the Fermi level within 0.5 eV of the gap. At 600 and 900 K it is still rising at one of those limits. At 600 K its coefficient is under 100 μV/K in size, so the carriers' own conduction of heat would leave a poor thermoelectric."], "on_the_method": {"known_error": "In our only tests with gaps over 1 eV in r²SCAN, on three oxides and TiCoSb, whose gaps reach 2.2 eV, it fell short of all 14 measured coefficients, typically by a third."}}, "run_times": {"this_property": ["r²SCAN+SOC single point with band energies, 4 runs (8 atoms, 75 k-points): from 11 s (bands at 37 k-points) to 23 s (bands at 72 k-points) on 16 vCPUs (AMD EPYC), summing to 70 s.", "r²SCAN+SOC single point with band energies, 2 runs (8 atoms, 75 k-points): 24 s (bands at 8 k-points) and 32 s (bands at 9 k-points) on 4 vCPUs.", "Gaussian-process model of a hybrid's correction to the bands, 3 runs: 1 to 2 s each on 4 vCPUs (AMD EPYC), summing to 4 s.", "HSE06+SOC single point with band energies, 2 runs (8 atoms, 32 k-points, light settings): 2.3 min (bands at 20 k-points) and 3.0 min (bands at 25 k-points) on 16 vCPUs (AMD EPYC).", "BoltzTraP2, band interpolation and Boltzmann transport (8 atoms, 14 bands, 225 irreducible k-points): 6 s on 4 vCPUs (AMD EPYC).", "BoltzTraP2, band interpolation and search for valleys (8 atoms, 14 bands, 225 irreducible k-points): 3 s on 4 vCPUs (AMD EPYC).", "Together these used 1.8 vCPU-hours."]}}